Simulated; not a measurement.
{"formula": "C28H24CoN4O10", "space_group": "P-1", "property": "surface energy and band edges", "of": {"face": "(1 0 1)", "terminations": ["HO (out of CH2O), with C (out of C2ON) at 0.46 Å, N (out of H2ON) at 0.62 Å, H (out of H3O) at 0.81 Å, C at 0.99 Å and CH2 at 1.43 Å beneath it as cut", "H, with H2O (out of H3O) at 0.45 Å, H2O (out of H2ON) at 0.64 Å, CON (out of C2ON) at 0.91 Å, C at 1.02 Å, CH (out of CH2O) at 1.31 Å and C at 1.43 Å beneath it as cut"]}, "method": {"name": "r²SCAN+rVV10 on a slab, with HSE06 for the band edges that are marked so", "program": "dft", "known_error": "Magnets with a gap are untested, and on ten faces of other crystals ionisation energies were on average 0.8 eV too low in r²SCAN and 0.4 eV off in HSE06, and up to 1.7 and 1.1 too low."}, "notes": ["The slab was started in the crystal's magnetic order, and no other was tried at the face.", "Layers, chains or molecules can stay where the learned potential left them, with forces under the limit, so the outer atoms' moves are unsure.", "The moments are sizes, for each element's outermost atoms, however deep those lie. Each is within a sphere whose radius is about 0.4 of its atom's shortest bond, so a change in that bond at the face changes the value by that alone.", "The cut isn't flat, but goes round some atoms.", "The cut breaks 1.0 Co–O (2.10 Å) bonds per nm², for the two new faces together.", "The slab's two sides differ, so its energy and stress are their means, and any pair of numbers is in the order of the terminations.", "The slab's atoms weren't shaken in DFT, so any distortion that orders the orbitals at the face may have been missed. In our tests with a U on six faces whose ions have a choice of orbitals, shaking lowered two surface energies, by 12 and 23%.", "The slab is bare and stoichiometric. A learned potential (PET-OMat) chose its cut and starting positions, from which r²SCAN+rVV10 relaxed it, with its middle held. A reconstruction may have been missed.", "The remaining notes are on the crystal's structure and ground state.", "Without a U, the gap in r²SCAN+rVV10 of a compound with moments on an open d shell can be several times too narrow.", "r²SCAN+rVV10 can choose the wrong magnetic order, or give one to a crystal that really has none."], "values": {"mean_surface_energy_J_per_m2": 0.2, "ionisation_energy_eV": [4.62, 5.11], "electron_affinity_eV": [3.48, 3.97], "ionisation_energy_hse06_eV": [5.98, 6.47], "electron_affinity_hse06_eV": [3.2, 3.69], "mean_tensile_surface_stress_averaged_over_directions_N_per_m": -0.1, "outer_atoms_move_out_from_slab_middle_A": [{"O": -0.6, "H": -0.5}, {"H": 0.05}], "moment_within_spheres_of_topmost_atoms_μB": [{"Co": 2.56}, {"Co": 2.52}], "their_moment_within_spheres_in_the_crystal_μB": [{"Co": 2.57}, {"Co": 2.57}]}, "structure": {"cell": {"a": 7.235, "b": 9.048, "c": 9.824, "alpha": 81.29, "beta": 81.98, "gamma": 77.67}, "sites": [["N", "2i", 0.1085, 0.6976, 0.1715], ["N", "2i", 0.3759, 0.3829, 0.8552], ["H", "2i", -0.0005, 0.3637, 0.3109], ["H", "2i", 0.08, 0.5113, 0.085], ["H", "2i", 0.0826, 0.7407, 0.5048], ["H", "2i", 0.0961, 0.1237, 0.179], ["H", "2i", 0.1573, 0.8692, 0.2684], ["H", "2i", 0.1741, 0.0215, 0.4384], ["H", "2i", 0.2349, 0.1756, 0.0476], ["H", "2i", 0.3364, 0.1814, 0.799], ["H", "2i", 0.4198, 0.5898, 0.8965], ["H", "2i", 0.4185, 0.2556, 0.5495], ["H", "2i", 0.4346, 0.0696, 0.2548], ["H", "2i", 0.5118, 0.6785, 0.6518], ["Co", "1a", 0, 0, 0], ["C", "2i", 0.0258, 0.5399, 0.4318], ["C", "2i", 0.0308, 0.4758, 0.3096], ["C", "2i", 0.0745, 0.6841, 0.4166], ["C", "2i", 0.0712, 0.5555, 0.1823], ["C", "2i", 0.1165, 0.7593, 0.2875], ["C", "2i", 0.1944, 0.9435, 0.7127], ["C", "2i", 0.3174, 0.011, 0.4648], ["C", "2i", 0.3538, 0.9707, 0.6029], ["C", "2i", 0.3777, 0.2895, 0.7588], ["C", "2i", 0.424, 0.5215, 0.8143], ["C", "2i", 0.4234, 0.3346, 0.6205], ["C", "2i", 0.4736, 0.5677, 0.6767], ["C", "2i", 0.4627, 0.04, 0.3623], ["C", "2i", 0.4741, 0.476, 0.5736], ["O", "2i", 0.0743, 0.8734, 0.6854], ["O", "2i", 0.1384, 0.7736, 0.0489], ["O", "2i", 0.1845, 0.0877, 0.0989], ["O", "2i", 0.1908, -0.0016, 0.8243], ["O", "2i", 0.3252, 0.3422, 0.9851]], "relaxed_in": "r²SCAN+rVV10", "starting_structure": "a measured one from the Crystallography Open Database", "slab": {"atoms": 268, "thickness_A": 24.0, "surface_cell": {"a": 9.05, "b": 11.36, "gamma": 89.7}}}, "ground_state": {"method": "r²SCAN+rVV10", "program": "dft", "energy_above_hull_meV_per_atom": 295, "magnetic_order": "antiferromagnetic"}, "run_times": {"this_property": ["The learned potential PET-OMat, first guess at the structure, which DFT may not use (134 atoms): 65 s on 4 vCPUs (AMD EPYC).", "The learned potential PET-OMat, screening and relaxations of candidate slabs, 2 runs: 15 s (at most 96 atoms) and 13 min (at most 200 atoms, 1 face) on 16 vCPUs (AMD EPYC).", "r²SCAN+rVV10 single point, 5 runs (spin-polarised): from 41 s (134 atoms, 12 k-points) to 6.0 min (268 atoms, 6 k-points, cell with vacuum) on 16 vCPUs, summing to 15 min.", "r²SCAN+rVV10 relaxation in a fixed cell, 2 runs (4 k-points, spin-polarised, cell with vacuum): 3.2 min (134 atoms, 7 steps) and 5.5 min (268 atoms, 9 steps) on 16 vCPUs (AMD EPYC).", "r²SCAN+rVV10 single point with band energies, 2 runs (spin-polarised): 42 s (134 atoms, 8 k-points, bands at 1 k-point) and 8.3 min (268 atoms, 6 k-points, bands at 14 k-points, cell with vacuum) on 16 vCPUs (AMD EPYC).", "HSE06 single point with band energies (134 atoms, 6 k-points, bands at 2 k-points, spin-polarised): 3.2 min on 32 vCPUs (AMD EPYC).", "HSE06 single point (134 atoms, 4 k-points, spin-polarised, cell with vacuum): 9.3 min on 16 vCPUs (Intel Xeon).", "Together these used 17 vCPU-hours."]}}